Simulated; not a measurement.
{"formula": "Pb2Ir2O7", "space_group": "Fd-3m", "property": "refractive index and optical absorption", "method": {"name": "r²SCAN with spin–orbit coupling, by independent particles, with the shift that would give HSE06's gap without the coupling, and without excitons, local fields or phonons", "program": "dft", "known_error": "In our tests it missed 15 measured gaps of compounds of Tl, Pb or Bi by 0.4 eV on average, mostly too low, and eight refractive indices were 4% too high."}, "notes": ["Each transition is smeared by 0.1 eV, which limits how well an onset is placed.", "The onsets share the error of HSE06's gap. We have no test on such crystals, and in our tests on nine compounds of Pd, Pt or Ir without moments, none an oxide, fluoride or chloride, HSE06 missed the measured gap by 0.3 eV on average, either way."], "caution": "Some of these results are doubtful; see the notes after them.", "values": {"refractive_index_at_long_wavelengths": 5.47, "electronic_permittivity": 30.0, "refractive_index_at_589_nm": 1.58, "abbe_number": null, "onset_of_direct_absorption_at_1_per_μm_eV": 0.69, "onset_above_band_gap_eV": 0.15, "onset_of_direct_absorption_at_10_per_μm_eV": 0.74, "direct_absorption_at_589_nm_per_μm": 70, "efficiency_of_an_ideal_solar_cell_0.5_μm_thick_by_direct_absorption_percent": 15.6}, "structure": {"origin_choice": 2, "cell": {"a": 10.273}, "sites": [["Pb", "16c", 0, 0, 0], ["Ir", "16d", 0.5, 0.5, 0.5], ["O", "8a", 0.125, 0.125, 0.125], ["O", "48f", 0.4207, 0.125, 0.125]], "relaxed_in": "r²SCAN", "starting_structure": "a calculated one from the Alexandria database"}, "ground_state": {"method": "r²SCAN", "program": "dft", "energy_above_hull_meV_per_atom": 0, "magnetic_order": "none"}, "notes_on_the_results": {"notes": ["Every transition is moved up by 0.29 eV, which without the coupling would make the least direct gap 0.79 eV, as in HSE06. The coupling narrows r²SCAN's least direct gap by 0.10 eV, to 0.41 eV, which the shift makes 0.69 eV. It widens r²SCAN's band gap by 0.03 eV, and the same change turns the 0.51 eV in HSE06 into 0.54 eV.", "Up to 8 eV, the mean ε₂, smoothed by 0.1 eV, has peaks of 41 at 0.9 eV, 41 at 1.3 eV, 5.2 at 4.4 eV and 7.5 at 6.8 eV.", "Light of 589 nm lies above the direct gap, so the index there is the real part of a complex one, which we haven't tested and which can change fast with the wavelength. The index doesn't rise from 656 nm to 486, where it is 2.19 and 0.87, so it has no Abbe number.", "Sunlight (AM1.5G) offers 65.2 mA/cm² above the band gap of 0.54 eV, of which a film 500 nm thick on a mirror, with no reflection at its front, absorbs 60.8 by direct transitions. With only the radiative loss of a perfect absorber with that gap, a film's efficiency would be 15.6%.", "Without the coupling, by the same functional and shift, absorption would reach 1 per μm at 0.79 eV, which is 0.28 eV above its band gap of 0.51 eV; at 589 nm the absorption would be 68 per μm and the index 1.15; a film's efficiency would be 12.5%.", "HSE06's own gap with the coupling is 0.37 eV, where this spectrum takes 0.54.", "The remaining notes are on the crystal's structure and ground state.", "In r²SCAN, a gap as narrow as this crystal's is often half the real one, or less."]}, "run_times": {"this_property": ["HSE06 single point with band energies, 2 runs (22 atoms, 4×4×4 k-mesh): 47 s (bands at 1 k-point) and 52 s (bands at 3 k-points) on 16 vCPUs (Intel Xeon).", "HSE06 single point (22 atoms, 4×4×4 k-mesh): 71 s on 16 vCPUs (Intel Xeon).", "r²SCAN+SOC single point with band energies (22 atoms, 4×4×4 k-mesh, with a search for the band edges over many further k-points): 14 s on 16 vCPUs (Intel Xeon).", "r²SCAN+SOC ground state and band symmetries (22 atoms, 4×4×4 k-mesh): 67 s on 16 vCPUs (Intel Xeon).", "r²SCAN+SOC single point with independent-particle optics (22 atoms, 6×6×6 k-mesh, 24×24×24 k-mesh for the optics, 370 bands): 31 min on 16 vCPUs (Intel Xeon).", "r²SCAN single point with independent-particle optics (22 atoms, 6×6×6 k-mesh, 24×24×24 k-mesh for the optics, 185 bands): 2.8 min on 16 vCPUs (Intel Xeon).", "r²SCAN single point with independent-particle optics (22 atoms, 5×5×5 k-mesh, 185 bands, k·p interpolation between the k-points): 1.7 min on 4 vCPUs (Intel Xeon).", "Together these used 10 vCPU-hours."]}}